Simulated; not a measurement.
{"series": "the dangling bonds of one stack, in a stack of GeO₂ on Ge(111)", "what_changes": "its site", "about": "These values are gathered from the members' own records, and the series may have further members that aren't given here. A pair of members is compared in the methods that have both. The methods disagree on it if two put it in opposite orders, each by more than any stated margin, and it's otherwise too close to tell if one is within that margin. Signs are counted likewise. A percentage is null where the mean size is within the margin. Agreement between methods doesn't show that they're right.", "quantities": [{"quantity": "the level +1/0, in eV over the valence edge of Ge", "methods_and_checks": ["Plane-wave PAW DFT, with waves that fade out about a cutoff of 510 eV and end at 561, the one k-point (¼, ¼, ¼) and 0.01 eV of Gaussian smearing. The meta-GGA r²SCAN and the screened hybrid HSE06 each relaxed all the atoms, at a fixed lattice. Each cell is a periodic stack of 200 to 350 atoms or so, and a charge's images are corrected for in a model of layered dielectrics. Each charge has the lowest form that a search found near that site with the charge kept at the defect. Where a level lies outside the stack's gap, one of its charges is only metastable, and may lie several eV over a form that gives its carrier to the bands. A layer's band edges are calculated apart, in the same functional on a k-mesh, and lined up by the potential at its inner atoms. They are the bulk material's, and lack a thin layer's confinement, though a monolayer's are those of the lone sheet. A crystal's have r²SCAN's shift from spin–orbit coupling, which nothing else has, and a glass's lie in the tails of its bands. Against 10 measured levels of dangling bonds at Si and SiC under SiO₂, HSE06 was 0.58 eV off on average (28% of the gap). That failed our check, as it did no better between like cases than predicting no change. On Si its +1/0 levels were on average 0.31 eV too low (28%), and its 0/−1 levels 0.13 eV too high (12%). On SiC those of a C adatom over a second-layer C, which may not be the measured centre, were 2.01 eV too high (62%). Against 46 measured levels of main-group defects in bulk crystals, placed in the middle of such stacks' channels, HSE06 gave a value for 43, and was 0.13 eV off on average (7% of the gap). That missed our marks, but beat predicting no change between like cases. Against 24 measured levels of transition metals placed likewise, HSE06 was 0.18 eV off on average (13% of the gap). That passed our check. Against 9 measured levels in insulators, which are less surely assigned, HSE06 gave a value for 7, and was 0.54 eV off on average (8% of the insulator's calculated gap), mostly too low. That missed our marks, but beat predicting no change between like cases. Against 36 measured valence offsets at insulators, HSE06 was 0.73 eV off on average (36% of their size), mostly too low. That missed our marks, but beat predicting no change between like cases. HSE06's isotropic hyperfine couplings were a median of 22% from 9 measured ones. That missed our marks, but beat predicting no change between like cases."], "members": [{"member": "a dangling bond on Ge, backed by three Ge, 0.8 Å into the Ge from interface 2, Ge(111) under GeO₂ (at H92)", "HSE06": -0.2, "HISS": -0.1, "TASK": -0.49, "r²SCAN": -0.39}, {"member": "a dangling bond on Ge, backed by three Ge, 1.0 Å into the Ge from interface 1, Ge(111) under GeO₂ (at H91)", "HSE06": -0.23, "HISS": -0.15, "TASK": -0.5, "r²SCAN": -0.42}, {"member": "a dangling bond on Ge, backed by three O, 5.9 Å into the amorphous GeO₂ from interface 2, Ge(111) under GeO₂ (at H94)", "HSE06": 0.42, "HISS": 0.47, "TASK": 0.09, "r²SCAN": 0.13}], "agreement": {"margin": 0.05, "HISS against HSE06": {"on_each_member's_sign": {"agree": 3, "disagree": 0}, "on_each_pair's_order": {"agree": 2, "disagree": 0, "too_close_to_tell": 1}, "mean_difference": 0.0767, "mean_absolute_difference_as_percent_of_the_mean_size": 27.1, "mean_absolute_difference_in_changes_between_members_as_percent_of_their_mean_size": 7.7}, "TASK against HSE06": {"on_each_member's_sign": {"agree": 3, "disagree": 0}, "on_each_pair's_order": {"agree": 2, "disagree": 0, "too_close_to_tell": 1}, "mean_difference": -0.297, "mean_absolute_difference_as_percent_of_the_mean_size": 104.7, "mean_absolute_difference_in_changes_between_members_as_percent_of_their_mean_size": 9.2}, "r²SCAN against HSE06": {"on_each_member's_sign": {"agree": 3, "disagree": 0}, "on_each_pair's_order": {"agree": 2, "disagree": 0, "too_close_to_tell": 1}, "mean_difference": -0.223, "mean_absolute_difference_as_percent_of_the_mean_size": 78.8, "mean_absolute_difference_in_changes_between_members_as_percent_of_their_mean_size": 15.4}}}, {"quantity": "the level 0/−1, in eV over the valence edge of Ge", "methods_and_checks": ["Plane-wave PAW DFT, with waves that fade out about a cutoff of 510 eV and end at 561, the one k-point (¼, ¼, ¼) and 0.01 eV of Gaussian smearing. The meta-GGA r²SCAN and the screened hybrid HSE06 each relaxed all the atoms, at a fixed lattice. Each cell is a periodic stack of 200 to 350 atoms or so, and a charge's images are corrected for in a model of layered dielectrics. Each charge has the lowest form that a search found near that site with the charge kept at the defect. Where a level lies outside the stack's gap, one of its charges is only metastable, and may lie several eV over a form that gives its carrier to the bands. A layer's band edges are calculated apart, in the same functional on a k-mesh, and lined up by the potential at its inner atoms. They are the bulk material's, and lack a thin layer's confinement, though a monolayer's are those of the lone sheet. A crystal's have r²SCAN's shift from spin–orbit coupling, which nothing else has, and a glass's lie in the tails of its bands. Against 10 measured levels of dangling bonds at Si and SiC under SiO₂, HSE06 was 0.58 eV off on average (28% of the gap). That failed our check, as it did no better between like cases than predicting no change. On Si its +1/0 levels were on average 0.31 eV too low (28%), and its 0/−1 levels 0.13 eV too high (12%). On SiC those of a C adatom over a second-layer C, which may not be the measured centre, were 2.01 eV too high (62%). Against 46 measured levels of main-group defects in bulk crystals, placed in the middle of such stacks' channels, HSE06 gave a value for 43, and was 0.13 eV off on average (7% of the gap). That missed our marks, but beat predicting no change between like cases. Against 24 measured levels of transition metals placed likewise, HSE06 was 0.18 eV off on average (13% of the gap). That passed our check. Against 9 measured levels in insulators, which are less surely assigned, HSE06 gave a value for 7, and was 0.54 eV off on average (8% of the insulator's calculated gap), mostly too low. That missed our marks, but beat predicting no change between like cases. Against 36 measured valence offsets at insulators, HSE06 was 0.73 eV off on average (36% of their size), mostly too low. That missed our marks, but beat predicting no change between like cases. HSE06's isotropic hyperfine couplings were a median of 22% from 9 measured ones. That missed our marks, but beat predicting no change between like cases."], "members": [{"member": "a dangling bond on Ge, backed by three Ge, 0.8 Å into the Ge from interface 2, Ge(111) under GeO₂ (at H92)", "HSE06": 0.16, "HISS": 0.45, "TASK": 0.04, "r²SCAN": -0.03}, {"member": "a dangling bond on Ge, backed by three Ge, 1.0 Å into the Ge from interface 1, Ge(111) under GeO₂ (at H91)", "HSE06": 0.13, "HISS": 0.38, "TASK": 0.03, "r²SCAN": -0.06}, {"member": "a dangling bond on Ge, backed by three O, 5.9 Å into the amorphous GeO₂ from interface 2, Ge(111) under GeO₂ (at H94)", "HSE06": 0.5, "HISS": 0.8, "TASK": 0.38, "r²SCAN": 0.22}, {"member": "a dangling bond on O, backed by one Ge, 5.3 Å into the amorphous GeO₂ from interface 2, Ge(111) under GeO₂ (at H96)", "HSE06": -0.6, "HISS": -0.25, "TASK": -0.61}], "agreement": {"margin": 0.05, "HISS against HSE06": {"on_each_member's_sign": {"agree": 4, "disagree": 0}, "on_each_pair's_order": {"agree": 5, "disagree": 0, "too_close_to_tell": 1}, "mean_difference": 0.297, "mean_absolute_difference_as_percent_of_the_mean_size": 85.6, "mean_absolute_difference_in_changes_between_members_as_percent_of_their_mean_size": 9.3}, "TASK against HSE06": {"on_each_member's_sign": {"agree": 2, "disagree": 0, "too_close_to_tell": 2}, "on_each_pair's_order": {"agree": 5, "disagree": 0, "too_close_to_tell": 1}, "mean_difference": -0.0875, "mean_absolute_difference_as_percent_of_the_mean_size": 25.2, "mean_absolute_difference_in_changes_between_members_as_percent_of_their_mean_size": 10.5}, "r²SCAN against HSE06": {"on_each_member's_sign": {"agree": 1, "disagree": 1, "too_close_to_tell": 1}, "on_each_pair's_order": {"agree": 2, "disagree": 0, "too_close_to_tell": 1}, "mean_difference": -0.22, "mean_absolute_difference_as_percent_of_the_mean_size": 83.5, "mean_absolute_difference_in_changes_between_members_as_percent_of_their_mean_size": 24.3}}}, {"quantity": "the formation energy of charge +1, in eV, from the site with its H, with atoms exchanged with their elements and the Fermi level at the valence edge of Ge", "methods_and_checks": ["Plane-wave PAW DFT, with waves that fade out about a cutoff of 510 eV and end at 561, the one k-point (¼, ¼, ¼) and 0.01 eV of Gaussian smearing. The meta-GGA r²SCAN and the screened hybrid HSE06 each relaxed all the atoms, at a fixed lattice. Each cell is a periodic stack of 200 to 350 atoms or so, and a charge's images are corrected for in a model of layered dielectrics. Each charge has the lowest form that a search found near that site with the charge kept at the defect. Where a level lies outside the stack's gap, one of its charges is only metastable, and may lie several eV over a form that gives its carrier to the bands. A layer's band edges are calculated apart, in the same functional on a k-mesh, and lined up by the potential at its inner atoms. They are the bulk material's, and lack a thin layer's confinement, though a monolayer's are those of the lone sheet. A crystal's have r²SCAN's shift from spin–orbit coupling, which nothing else has, and a glass's lie in the tails of its bands. Against 10 measured levels of dangling bonds at Si and SiC under SiO₂, HSE06 was 0.58 eV off on average (28% of the gap). That failed our check, as it did no better between like cases than predicting no change. On Si its +1/0 levels were on average 0.31 eV too low (28%), and its 0/−1 levels 0.13 eV too high (12%). On SiC those of a C adatom over a second-layer C, which may not be the measured centre, were 2.01 eV too high (62%). Against 46 measured levels of main-group defects in bulk crystals, placed in the middle of such stacks' channels, HSE06 gave a value for 43, and was 0.13 eV off on average (7% of the gap). That missed our marks, but beat predicting no change between like cases. Against 24 measured levels of transition metals placed likewise, HSE06 was 0.18 eV off on average (13% of the gap). That passed our check. Against 9 measured levels in insulators, which are less surely assigned, HSE06 gave a value for 7, and was 0.54 eV off on average (8% of the insulator's calculated gap), mostly too low. That missed our marks, but beat predicting no change between like cases. Against 36 measured valence offsets at insulators, HSE06 was 0.73 eV off on average (36% of their size), mostly too low. That missed our marks, but beat predicting no change between like cases. HSE06's isotropic hyperfine couplings were a median of 22% from 9 measured ones. That missed our marks, but beat predicting no change between like cases."], "members": [{"member": "a dangling bond on Ge, backed by three Ge, 0.8 Å into the Ge from interface 2, Ge(111) under GeO₂ (at H92)", "HSE06": 1.03, "HISS": 1.02, "r²SCAN": 1.18}, {"member": "a dangling bond on Ge, backed by three Ge, 1.0 Å into the Ge from interface 1, Ge(111) under GeO₂ (at H91)", "HSE06": 1.01, "HISS": 1.04, "r²SCAN": 1.17}, {"member": "a dangling bond on Ge, backed by three O, 5.9 Å into the amorphous GeO₂ from interface 2, Ge(111) under GeO₂ (at H94)", "HSE06": 0.93, "HISS": 1.02, "r²SCAN": 1.15}], "agreement": {"margin": 0.05, "all methods": {"on_each_member's_sign": {"agree": 3, "disagree": 0}, "on_each_pair's_order": {"agree": 0, "disagree": 0, "too_close_to_tell": 3}}, "HISS against HSE06": {"on_each_member's_sign": {"agree": 3, "disagree": 0}, "on_each_pair's_order": {"agree": 0, "disagree": 0, "too_close_to_tell": 3}, "mean_difference": 0.0367, "mean_absolute_difference_as_percent_of_the_mean_size": 4.4, "mean_absolute_difference_in_changes_between_members_as_percent_of_their_mean_size": 100.0}, "r²SCAN against HSE06": {"on_each_member's_sign": {"agree": 3, "disagree": 0}, "on_each_pair's_order": {"agree": 0, "disagree": 0, "too_close_to_tell": 3}, "mean_difference": 0.177, "mean_absolute_difference_as_percent_of_the_mean_size": 17.8, "mean_absolute_difference_in_changes_between_members_as_percent_of_their_mean_size": 70.0}}}, {"quantity": "the formation energy of charge 0, in eV, from the site with its H, with atoms exchanged with their elements", "methods_and_checks": ["Plane-wave PAW DFT, with waves that fade out about a cutoff of 510 eV and end at 561, the one k-point (¼, ¼, ¼) and 0.01 eV of Gaussian smearing. The meta-GGA r²SCAN and the screened hybrid HSE06 each relaxed all the atoms, at a fixed lattice. Each cell is a periodic stack of 200 to 350 atoms or so, and a charge's images are corrected for in a model of layered dielectrics. Each charge has the lowest form that a search found near that site with the charge kept at the defect. Where a level lies outside the stack's gap, one of its charges is only metastable, and may lie several eV over a form that gives its carrier to the bands. A layer's band edges are calculated apart, in the same functional on a k-mesh, and lined up by the potential at its inner atoms. They are the bulk material's, and lack a thin layer's confinement, though a monolayer's are those of the lone sheet. A crystal's have r²SCAN's shift from spin–orbit coupling, which nothing else has, and a glass's lie in the tails of its bands. Against 10 measured levels of dangling bonds at Si and SiC under SiO₂, HSE06 was 0.58 eV off on average (28% of the gap). That failed our check, as it did no better between like cases than predicting no change. On Si its +1/0 levels were on average 0.31 eV too low (28%), and its 0/−1 levels 0.13 eV too high (12%). On SiC those of a C adatom over a second-layer C, which may not be the measured centre, were 2.01 eV too high (62%). Against 46 measured levels of main-group defects in bulk crystals, placed in the middle of such stacks' channels, HSE06 gave a value for 43, and was 0.13 eV off on average (7% of the gap). That missed our marks, but beat predicting no change between like cases. Against 24 measured levels of transition metals placed likewise, HSE06 was 0.18 eV off on average (13% of the gap). That passed our check. Against 9 measured levels in insulators, which are less surely assigned, HSE06 gave a value for 7, and was 0.54 eV off on average (8% of the insulator's calculated gap), mostly too low. That missed our marks, but beat predicting no change between like cases. Against 36 measured valence offsets at insulators, HSE06 was 0.73 eV off on average (36% of their size), mostly too low. That missed our marks, but beat predicting no change between like cases. HSE06's isotropic hyperfine couplings were a median of 22% from 9 measured ones. That missed our marks, but beat predicting no change between like cases."], "members": [{"member": "a dangling bond on Ge, backed by three Ge, 0.8 Å into the Ge from interface 2, Ge(111) under GeO₂ (at H92)", "HSE06": 0.83, "HISS": 0.92, "r²SCAN": 0.79}, {"member": "a dangling bond on Ge, backed by three Ge, 1.0 Å into the Ge from interface 1, Ge(111) under GeO₂ (at H91)", "HSE06": 0.78, "HISS": 0.89, "r²SCAN": 0.74}, {"member": "a dangling bond on Ge, backed by three O, 5.9 Å into the amorphous GeO₂ from interface 2, Ge(111) under GeO₂ (at H94)", "HSE06": 1.35, "HISS": 1.49, "r²SCAN": 1.28}, {"member": "a dangling bond on O, backed by one Ge, 5.3 Å into the amorphous GeO₂ from interface 2, Ge(111) under GeO₂ (at H96)", "HSE06": 3.14, "HISS": 3.19}], "agreement": {"margin": 0.05, "all methods": {"on_each_member's_sign": {"agree": 4, "disagree": 0}, "on_each_pair's_order": {"agree": 5, "disagree": 0, "too_close_to_tell": 1}}, "HISS against HSE06": {"on_each_member's_sign": {"agree": 4, "disagree": 0}, "on_each_pair's_order": {"agree": 5, "disagree": 0, "too_close_to_tell": 1}, "mean_difference": 0.0975, "mean_absolute_difference_as_percent_of_the_mean_size": 6.4, "mean_absolute_difference_in_changes_between_members_as_percent_of_their_mean_size": 3.8}, "r²SCAN against HSE06": {"on_each_member's_sign": {"agree": 3, "disagree": 0}, "on_each_pair's_order": {"agree": 2, "disagree": 0, "too_close_to_tell": 1}, "mean_difference": -0.05, "mean_absolute_difference_as_percent_of_the_mean_size": 5.1, "mean_absolute_difference_in_changes_between_members_as_percent_of_their_mean_size": 5.3}}}, {"quantity": "the formation energy of charge −1, in eV, from the site with its H, with atoms exchanged with their elements and the Fermi level at the valence edge of Ge", "methods_and_checks": ["Plane-wave PAW DFT, with waves that fade out about a cutoff of 510 eV and end at 561, the one k-point (¼, ¼, ¼) and 0.01 eV of Gaussian smearing. The meta-GGA r²SCAN and the screened hybrid HSE06 each relaxed all the atoms, at a fixed lattice. Each cell is a periodic stack of 200 to 350 atoms or so, and a charge's images are corrected for in a model of layered dielectrics. Each charge has the lowest form that a search found near that site with the charge kept at the defect. Where a level lies outside the stack's gap, one of its charges is only metastable, and may lie several eV over a form that gives its carrier to the bands. A layer's band edges are calculated apart, in the same functional on a k-mesh, and lined up by the potential at its inner atoms. They are the bulk material's, and lack a thin layer's confinement, though a monolayer's are those of the lone sheet. A crystal's have r²SCAN's shift from spin–orbit coupling, which nothing else has, and a glass's lie in the tails of its bands. Against 10 measured levels of dangling bonds at Si and SiC under SiO₂, HSE06 was 0.58 eV off on average (28% of the gap). That failed our check, as it did no better between like cases than predicting no change. On Si its +1/0 levels were on average 0.31 eV too low (28%), and its 0/−1 levels 0.13 eV too high (12%). On SiC those of a C adatom over a second-layer C, which may not be the measured centre, were 2.01 eV too high (62%). Against 46 measured levels of main-group defects in bulk crystals, placed in the middle of such stacks' channels, HSE06 gave a value for 43, and was 0.13 eV off on average (7% of the gap). That missed our marks, but beat predicting no change between like cases. Against 24 measured levels of transition metals placed likewise, HSE06 was 0.18 eV off on average (13% of the gap). That passed our check. Against 9 measured levels in insulators, which are less surely assigned, HSE06 gave a value for 7, and was 0.54 eV off on average (8% of the insulator's calculated gap), mostly too low. That missed our marks, but beat predicting no change between like cases. Against 36 measured valence offsets at insulators, HSE06 was 0.73 eV off on average (36% of their size), mostly too low. That missed our marks, but beat predicting no change between like cases. HSE06's isotropic hyperfine couplings were a median of 22% from 9 measured ones. That missed our marks, but beat predicting no change between like cases."], "members": [{"member": "a dangling bond on Ge, backed by three Ge, 0.8 Å into the Ge from interface 2, Ge(111) under GeO₂ (at H92)", "HSE06": 0.99, "HISS": 1.37, "r²SCAN": 0.76}, {"member": "a dangling bond on Ge, backed by three Ge, 1.0 Å into the Ge from interface 1, Ge(111) under GeO₂ (at H91)", "HSE06": 0.91, "HISS": 1.27, "r²SCAN": 0.68}, {"member": "a dangling bond on Ge, backed by three O, 5.9 Å into the amorphous GeO₂ from interface 2, Ge(111) under GeO₂ (at H94)", "HSE06": 1.85, "HISS": 2.29, "r²SCAN": 1.51}, {"member": "a dangling bond on O, backed by one Ge, 5.3 Å into the amorphous GeO₂ from interface 2, Ge(111) under GeO₂ (at H96)", "HSE06": 2.54, "HISS": 2.94, "r²SCAN": 2.12}], "agreement": {"margin": 0.05, "all methods": {"on_each_member's_sign": {"agree": 4, "disagree": 0}, "on_each_pair's_order": {"agree": 6, "disagree": 0}}, "HISS against HSE06": {"on_each_member's_sign": {"agree": 4, "disagree": 0}, "on_each_pair's_order": {"agree": 6, "disagree": 0}, "mean_difference": 0.395, "mean_absolute_difference_as_percent_of_the_mean_size": 25.1, "mean_absolute_difference_in_changes_between_members_as_percent_of_their_mean_size": 4.5}, "r²SCAN against HSE06": {"on_each_member's_sign": {"agree": 4, "disagree": 0}, "on_each_pair's_order": {"agree": 6, "disagree": 0}, "mean_difference": -0.305, "mean_absolute_difference_as_percent_of_the_mean_size": 19.4, "mean_absolute_difference_in_changes_between_members_as_percent_of_their_mean_size": 11.8}}}]}